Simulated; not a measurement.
{"formula": "Gd3Ga5O12", "space_group": "Ia-3d", "property": "altermagnetism and spin splitting", "method": {"name": "r²SCAN", "program": "dft", "known_error": "Its classing of a given order agreed with a second analysis for all 137 antiferromagnets in our tests, so it is as sure as the calculated order and structure."}, "notes": ["These values belong to the calculated collinear order, which may well not be the real one, and another order would have others.", "The remaining notes are on the crystal's structure and ground state.", "The gap in r²SCAN is typically 20 to 30% too narrow, by our tests.", "r²SCAN can choose the wrong magnetic order, or give one to a crystal that really has none."], "caution": "Some of these results are doubtful; see the notes after them.", "values": {"is_altermagnet": false, "largest_spin_moment_within_a_sphere_μB": 6.88, "best_other_order_less_best_altermagnet_meV_per_magnetic_atom": 0.0}, "structure": {"cell": {"a": 12.376}, "sites": [["Gd", "24c", 0.125, 0, 0.25], ["Ga", "16a", 0, 0, 0], ["Ga", "24d", 0.375, 0, 0.25], ["O", "96h", 0.0286, 0.0539, 0.6493]], "relaxed_in": "r²SCAN", "starting_structure": "a measured one from the Crystallography Open Database"}, "ground_state": {"method": "r²SCAN", "program": "dft", "energy_above_hull_meV_per_atom": 0, "magnetic_order": "antiferromagnetic", "kind_of_order_is_decided_in_this_method": false}, "notes_on_the_results": {"notes": ["In the calculated order, spins are opposed in 2/3 of the Gd–Gd pairs at 3.79 Å. The real crystal's pattern can be another.", "It isn't an altermagnet, since an inversion takes one spin's atoms to the other's, which makes the two spins' bands the same at every k-point. Of the orders that were searched, the best altermagnet lies within 0.5 meV per Gd of it, which is too close to rank. That compares the best order of each sort on the structure and k-points of the search's rougher runs, and so leaves out what each gains by relaxing.", "The remaining notes are on the crystal's structure and ground state.", "The magnetic order is undecided, since the lowest states are too close to rank with confidence.", "The gap depends on the order: in r²SCAN and on the same k-points, another state, with a net moment of 7.0 μB per formula unit, has a gap that is 0.07 eV narrower."]}}